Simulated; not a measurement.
{"formula": "C15H14BrN", "space_group": "Cc", "property": "spin–orbit splittings at the band edges", "method": {"name": "r²SCAN with spin–orbit coupling", "program": "dft", "known_error": "In our tests on 11 semiconductors with no atom heavier than tellurium, r²SCAN's split-off energies were typically 5% under the measured ones (in Carrier and Wei, arXiv:cond-mat/0403409), while its gaps are usually too narrow, and its spin splittings have had only one test against measurement (Sakano et al., arXiv:1205.3005)."}, "notes": ["The bands, and so the gap, were made self-consistent with spin–orbit coupling, with no atom moved.", "Coordinates of k are in the reciprocal axes of the conventional cell.", "The remaining notes are on the crystal's structure and ground state.", "In a crystal of molecules, the gap in r²SCAN+rVV10 was typically 35 to 45% narrower than by G₀W₀ in our tests."], "structure": {"cell": {"a": 7.201, "b": 15.108, "c": 11.452, "beta": 97.48}, "sites": [["C", "4a", 0, 0.0094, 0], ["C", "4a", 0.0033, 0.0823, 0.5129], ["C", "4a", 0.0432, 0.4497, 0.9098], ["C", "4a", 0.0508, 0.3616, 0.876], ["C", "4a", 0.0751, 0.141, 0.4235], ["C", "4a", 0.3606, 0.4723, 0.677], ["C", "4a", 0.3661, 0.4368, 0.1936], ["C", "4a", 0.3846, 0.0144, 0.215], ["C", "4a", 0.3928, 0.1024, 0.1828], ["C", "4a", 0.4248, 0.3357, 0.5643], ["C", "4a", 0.4288, 0.4342, 0.5803], ["C", "4a", 0.4378, 0.3809, 0.1129], ["C", "4a", 0.461, 0.0104, 0.828], ["C", "4a", 0.4769, 0.1654, 0.2624], ["C", "4a", 0.4882, 0.2583, 0.2308], ["H", "4a", 0.053, 0.1953, 0.1081], ["H", "4a", 0.0479, 0.1976, 0.8022], ["H", "4a", 0.0539, 0.0376, 0.9238], ["H", "4a", 0.1021, 0.4706, 0.9973], ["H", "4a", 0.1166, 0.3134, 0.9387], ["H", "4a", 0.1324, 0.1023, 0.3564], ["H", "4a", 0.1828, 0.1863, 0.4639], ["H", "4a", 0.3069, 0.3065, 0.6017], ["H", "4a", 0.3006, 0.4307, 0.7395], ["H", "4a", 0.3073, 0.4078, 0.2672], ["H", "4a", 0.3192, 0.0343, 0.6534], ["H", "4a", 0.3354, 0.1231, 0.0951], ["H", "4a", 0.4115, 0.3177, 0.4713], ["H", "4a", 0.4614, 0.318, 0.8796], ["N", "4a", 0.4358, 0.2888, 0.1273], ["Br", "4a", 0.4578, 0.1321, 0.87]], "relaxed_in": "r²SCAN+rVV10", "starting_structure": "a measured one from the Crystallography Open Database"}, "values": {"r²SCAN_gap_without_the_coupling_eV": 2.66, "r²SCAN_gap_with_the_coupling_eV": 2.66, "valence_top_at": "zone-boundary point k = (0, 1, 0)", "conduction_bottom_at": "zone-boundary point k = (0.5, 0.5, −0.5)", "valence_spin_splitting_meV": 0, "valence_spin_splitting_coefficient_α_eV_Å": "under 0.05", "conduction_spin_splitting_meV": 0, "conduction_spin_splitting_coefficient_α_eV_Å": "under 0.05"}, "ground_state": {"method": "r²SCAN+rVV10", "program": "dft", "energy_above_hull_meV_per_atom": 206, "magnetic_order": "none"}, "notes_on_the_results": {"notes": ["Without the coupling, neither edge is a threefold level that lies clear of the other bands, so no split-off energy is given.", "Spins at the valence edge: the band's two branches lie within 1 meV of each other. Near the zone-boundary point k = (0, 1, 0) they have no splitting that is linear in k, or one with a coefficient under 0.05 eV Å. The fit gives about 0.006, which is too small to be resolved here.", "Spins at the conduction edge: the band's two branches lie within 1 meV of each other. Near the zone-boundary point k = (0.5, 0.5, −0.5) they have no splitting that is linear in k, or one with a coefficient under 0.05 eV Å. The fit gives about 0.023, which is too small to be resolved here.", "The remaining notes are on the crystal's structure and ground state.", "Its volume ends 8% smaller than in the measured structure from which it began. The calculation leaves out thermal and zero-point expansion."]}, "run_times": {"this_property": ["r²SCAN single point, 2 runs (62 atoms): 10 s (16 k-points) and 54 s (75 k-points) on 16 vCPUs (Intel Xeon).", "r²SCAN single point with band energies, 2 runs (62 atoms, 16 k-points): 23 s (bands at 27 k-points) and 27 s (bands at 47 k-points) on 16 vCPUs (Intel Xeon).", "r²SCAN+SOC single point with band energies (62 atoms, 16 k-points, with a search for the band edges over many further k-points): 3.4 min on 16 vCPUs (Intel Xeon).", "Together these used 84 vCPU-minutes."]}}